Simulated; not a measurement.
{"material": "amorphous Zr₀.₈Dy₀.₂O₁.₉ on GaN", "family": "amorphous insulators on GaN and silicon carbide", "design": {"channel": "GaN", "host": "Zr", "guest": "Dy", "share": 0.2, "nitrogen": 0}, "what": "one cell of amorphous Zr₀.₈Dy₀.₂O₁.₉", "formula": "Dy6Zr24O57", "method": "Quenched from the melt with the learned potential PET-MAD, which also gave the vibrations, and relaxed with its cell in r²SCAN (our DFT code). The gap with vibrations is from one snapshot, so its difference from the gap at rest is noisy. A gap is at Γ. It passes over one filled level for every 20 anions, and up to as many empty ones that are spread over fewer than ten atoms. The optical permittivity is from r²SCAN in VASP.", "check_against_measurements": {"summary": "Barriers for holes were compared with 18 photoemission values from three groups, mostly of simple oxides on GaN. A change of insulator within one group's values was 0.63 eV off, against 1.03 eV for predicting no change, but among the metal oxides alone it was hardly better than predicting no change. Barriers for electrons failed the same check (1.6 eV off, no better than no change), and oxynitrides, the interface's own dipole and the other properties are unchecked.", "properties": {"barrier for holes": {"bar": "missed, with an error in a change of 0.63 eV, where 0.5 was allowed and predicting no change gives 1.03", "least_change_taken_as_resolved": "0.65 eV"}}, "failed": {"barrier for electrons": "an error in a change of 1.63 eV, against a bar of 0.50 and 1.60 for predicting no change"}}, "known_limit": "Against 12 measured cases on GaN and SiC, ten of this method's conduction edges were within about 0.8 eV, as often high as low. MgO's was about 3 eV too low, and that of an oxide of Al and Ti 1.5 eV too high. So a change in the barrier for electrons between insulators was no better than predicting none. Where our DFT code holds a lanthanide's 4f shell in the core, it uses pslibrary's PAW files with an added f projector. That projector was set by agreement with VASP, so a repeat in VASP isn't wholly independent.", "caveats": ["The learned potential treated Dy as Y. DFT has Dy with its 4f shell in the core, so the edges leave out any 4f levels.", "By our own rule, a cell is partly crystallised if its cations' strongest Bragg peak is over half a perfect crystal's. Glassy ones have 0.15 to 0.4 of it, and some lie between.", "The hybrid's gaps of these glasses can miss those of real films by about 2 eV either way. Silica's is 9.9 eV against a measured 8.9 (Afanas'ev and Stesmans, 2000), and MgO's barriers on GaN are 2.3 eV for holes and 0.1 for electrons, against a measured 1.2 and 2.8 (Supardan and colleagues, 2019)."], "quench_ps": 14.1, "partly_crystallised": false, "density_g_cm3": 5.855, "optical_permittivity_zz": 4.441, "gap_ev": {"r2scan": 4.201, "hse06": 5.264, "dielectric_dependent_pbe0": 5.792, "dielectric_dependent_pbe0_with_vibrations": 5.164}, "cations": {"Dy": {"anions_around": 7.167, "median_bond_angstrom": 2.322}, "Zr": {"anions_around": 6.292, "median_bond_angstrom": 2.112}}, "largest_force_left_ev_angstrom": 0.048, "structure_from_learned_potential": {"lattice_angstrom": [[10.511, 0.0, 0.0], [0.0, 10.511, 0.0], [0.0, 0.0, 10.511]], "sites_fractional": [["O", 0.2938, 0.6723, 0.9165], ["O", 0.5201, 0.1622, 0.6671], ["O", 0.025, 0.3421, 0.7903], ["Zr", 0.0892, 0.8499, 0.6598], ["O", 0.7505, 0.739, 0.1367], ["Zr", 0.6922, 0.2076, 0.1957], ["O", 0.0393, 0.046, 0.3149], ["O", 0.7121, 0.5182, 0.3127], ["O", 0.6102, 0.3024, 0.3458], ["Zr", 0.6561, 0.5583, 0.1325], ["O", 0.0157, 0.145, 0.5649], ["O", 0.121, 0.6953, 0.3498], ["O", 0.0236, 0.5691, 0.9121], ["Zr", 0.7917, 0.3802, 0.4321], ["O", 0.3615, 0.8774, 0.3432], ["Zr", 0.1872, 0.1144, 0.4554], ["O", 0.3883, 0.0106, 0.5431], ["O", 0.7919, 0.6625, 0.7503], ["Zr", 0.029, 0.8517, 0.3058], ["Zr", 0.6912, 0.241, 0.737], ["O", 0.54, 0.37, 0.8049], ["O", 0.2414, 0.1897, 0.6334], ["O", 0.6412, 0.0461, 0.3643], ["O", 0.5109, 0.1478, 0.1306], ["O", 0.853, 0.8664, 0.3598], ["Zr", 0.3079, 0.6985, 0.2639], ["O", 0.0175, 0.8185, 0.849], ["Dy", 0.8595, 0.0636, 0.453], ["O", 0.4777, 0.6373, 0.1712], ["O", 0.8561, 0.2387, 0.3144], ["O", 0.144, 0.2758, 0.3528], ["Zr", 0.45, 0.7683, 0.9997], ["O", 0.3623, 0.1383, 0.3488], ["Zr", 0.5193, 0.1706, 0.4647], ["O", 0.1746, 0.9996, 0.7648], ["O", 0.361, 0.643, 0.4419], ["O", 0.3589, 0.3813, 0.0577], ["O", 0.4802, 0.6019, 0.6629], ["Zr", 0.2207, 0.4962, 0.0082], ["O", 0.3034, 0.8087, 0.6668], ["O", 0.0985, 0.6607, 0.651], ["Zr", 0.8208, 0.0637, 0.9634], ["Zr", 0.4815, 0.2692, 0.9836], ["Zr", 0.0474, 0.1604, 0.751], ["O", 0.8247, 0.5431, 0.0335], ["O", 0.958, 0.4577, 0.4897], ["O", 0.3599, 0.1872, 0.8512], ["Dy", 0.538, 0.5298, 0.4501], ["Zr", 0.4415, 0.8247, 0.5151], ["O", 0.7866, 0.4055, 0.8042], ["Zr", 0.2845, 0.6155, 0.7136], ["Zr", 0.382, 0.0132, 0.1975], ["Dy", 0.1628, 0.9223, 0.9713], ["O", 0.3942, 0.9218, 0.8996], ["O", 0.2388, 0.462, 0.596], ["Zr", 0.3778, 0.0265, 0.7389], ["O", 0.4507, 0.3497, 0.5214], ["Dy", 0.9519, 0.5189, 0.6897], ["Zr", 0.6301, 0.5407, 0.7697], ["O", 0.5773, 0.884, 0.6662], ["Zr", 0.9056, 0.7239, 0.9827], ["Dy", 0.1518, 0.4774, 0.408], ["Zr", 0.6779, 0.8653, 0.2615], ["Zr", 0.3603, 0.3286, 0.6919], ["O", 0.8533, 0.2437, 0.0637], ["O", 0.8506, 0.125, 0.7683], ["O", 0.5947, 0.7617, 0.4112], ["Zr", 0.9206, 0.3961, 0.9601], ["O", 0.291, 0.4526, 0.8252], ["Zr", 0.7525, 0.8468, 0.7227], ["O", 0.895, 0.903, 0.6166], ["O", 0.1276, 0.9203, 0.486], ["O", 0.6962, 0.4766, 0.5812], ["O", 0.7789, 0.878, 0.9092], ["Dy", 0.055, 0.1962, 0.1718], ["O", 0.2211, 0.5416, 0.1966], ["O", 0.6305, 0.3692, 0.0839], ["O", 0.2225, 0.0718, 0.1153], ["O", 0.5833, 0.6362, 0.933], ["O", 0.0838, 0.3658, 0.0558], ["O", 0.5304, 0.892, 0.1341], ["O", 0.7387, 0.2188, 0.5475], ["O", 0.6534, 0.1536, 0.9078], ["O", 0.0157, 0.0867, 0.9512], ["O", 0.0148, 0.8197, 0.1087], ["O", 0.2914, 0.827, 0.1169], ["O", 0.766, 0.0258, 0.1467]]}, "structure_after_r2scan": {"lattice_angstrom": [[10.289, -0.05, -0.038], [-0.05, 10.677, 0.163], [-0.038, 0.163, 10.526]], "sites_fractional": [["O", 0.3023, 0.6691, 0.9139], ["O", 0.519, 0.167, 0.6648], ["O", 0.0211, 0.347, 0.783], ["Zr", 0.0848, 0.847, 0.6651], ["O", 0.7492, 0.7348, 0.1416], ["Zr", 0.6979, 0.2038, 0.1878], ["O", 0.0414, 0.045, 0.318], ["O", 0.7041, 0.517, 0.3191], ["O", 0.6146, 0.2918, 0.3352], ["Zr", 0.6525, 0.5528, 0.1351], ["O", 0.015, 0.1403, 0.5645], ["O", 0.1198, 0.692, 0.3475], ["O", 0.0334, 0.5728, 0.9311], ["Zr", 0.7882, 0.3708, 0.4254], ["O", 0.3495, 0.8794, 0.3438], ["Zr", 0.1876, 0.11, 0.4582], ["O", 0.3753, 0.0157, 0.5437], ["O", 0.7848, 0.6639, 0.743], ["Zr", 0.0341, 0.8523, 0.3086], ["Zr", 0.6934, 0.2493, 0.7303], ["O", 0.5377, 0.369, 0.8017], ["O", 0.2386, 0.197, 0.6321], ["O", 0.6399, 0.0399, 0.3651], ["O", 0.5126, 0.1449, 0.1245], ["O", 0.8558, 0.8632, 0.3635], ["Zr", 0.3075, 0.6981, 0.2664], ["O", 0.0141, 0.818, 0.8525], ["Dy", 0.8596, 0.058, 0.4515], ["O", 0.4778, 0.6398, 0.1739], ["O", 0.8617, 0.2368, 0.3102], ["O", 0.1478, 0.2717, 0.3513], ["Zr", 0.4499, 0.7706, 0.002], ["O", 0.3646, 0.1373, 0.3431], ["Zr", 0.5212, 0.1725, 0.4604], ["O", 0.1752, 0.9976, 0.7598], ["O", 0.362, 0.6494, 0.4477], ["O", 0.3743, 0.3897, 0.0592], ["O", 0.4872, 0.6016, 0.6677], ["Zr", 0.2282, 0.499, 0.011], ["O", 0.2991, 0.8027, 0.6662], ["O", 0.088, 0.6582, 0.6598], ["Zr", 0.8212, 0.0652, 0.9581], ["Zr", 0.4809, 0.2696, 0.9794], ["Zr", 0.052, 0.1664, 0.749], ["O", 0.8234, 0.5435, 0.0357], ["O", 0.9584, 0.452, 0.479], ["O", 0.3561, 0.1873, 0.8512], ["Dy", 0.5449, 0.5445, 0.4649], ["Zr", 0.4322, 0.8316, 0.5166], ["O", 0.7855, 0.4101, 0.8127], ["Zr", 0.2793, 0.6123, 0.7128], ["Zr", 0.3826, 0.0138, 0.1982], ["Dy", 0.1621, 0.9256, 0.9697], ["O", 0.3932, 0.9244, 0.9019], ["O", 0.2419, 0.4659, 0.592], ["Zr", 0.3822, 0.0306, 0.7403], ["O", 0.4568, 0.3541, 0.5151], ["Dy", 0.9343, 0.5137, 0.672], ["Zr", 0.6302, 0.5411, 0.7859], ["O", 0.5635, 0.8946, 0.6709], ["Zr", 0.906, 0.7241, 0.9916], ["Dy", 0.1549, 0.4684, 0.402], ["Zr", 0.6796, 0.8628, 0.2631], ["Zr", 0.3604, 0.3324, 0.687], ["O", 0.8614, 0.2411, 0.0574], ["O", 0.8501, 0.1333, 0.7651], ["O", 0.5938, 0.7668, 0.42], ["Zr", 0.9282, 0.4039, 0.9595], ["O", 0.288, 0.4504, 0.8241], ["Zr", 0.7428, 0.847, 0.7249], ["O", 0.8871, 0.9075, 0.6212], ["O", 0.1223, 0.9154, 0.4896], ["O", 0.7103, 0.4621, 0.5882], ["O", 0.7733, 0.8806, 0.908], ["Dy", 0.0567, 0.1951, 0.1724], ["O", 0.2249, 0.539, 0.2009], ["O", 0.6373, 0.3673, 0.0818], ["O", 0.2201, 0.0678, 0.115], ["O", 0.5836, 0.6365, 0.9397], ["O", 0.0956, 0.3596, 0.0503], ["O", 0.5291, 0.8915, 0.1384], ["O", 0.7357, 0.2126, 0.5422], ["O", 0.6536, 0.1603, 0.9044], ["O", 0.0194, 0.0861, 0.9418], ["O", 0.0136, 0.8246, 0.1109], ["O", 0.289, 0.8221, 0.1148], ["O", 0.7705, 0.024, 0.1442]]}, "run_times": ["r²SCAN and HSE06 on the channel's crystal in our DFT code (4 atoms): 11 s on 16 vCPUs (Intel Xeon).", "melt, quench and vibrations of the glass with PET-MAD, 6 runs (87 atoms): 857 to 2,019 s each on 4 vCPUs (AMD EPYC, Intel Xeon).", "r²SCAN relaxation of the glass in our DFT code, 6 runs (87 atoms): 115 to 360 s each on 16 vCPUs (AMD EPYC, Intel Xeon).", "levels of the glass in our DFT code, once with HSE06 and twice with dielectric-dependent PBE0, 6 runs (87 atoms): 137 to 393 s each on 16 vCPUs (AMD EPYC, Intel Xeon).", "melt and quench of the insulator on the channel with PET-MAD, 10 runs (293 atoms): 800 to 1,770 s each on 16 vCPUs (AMD EPYC, Intel Xeon).", "r²SCAN relaxation of the stack in our DFT code, 10 runs (383 atoms): 361 to 1,675 s each on 16 vCPUs (AMD EPYC, Intel Xeon)."]}